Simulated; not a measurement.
{"step": "Rh(EtCp)(cod)* + O* → Rh(cyclo[CH2CH2CHCHCH2CHCHCH])(EtCp)* + OH*", "abbreviations": {"EtCp": "ethylcyclopentadienyl, C7H9", "cod": "1,5-cyclooctadiene, C8H12"}, "face": "Rh(111)", "about": "Part of a network of reactions for the thermal atomic layer deposition of Rh on itself. The slab was cut from the crystal at rev-vdW-DF2's lattice (a = 3.811 Å), and is 6.6 Å thick, with its lowest 50% of atoms held. In rev-vdW-DF2's tests of this slab with Cl, CO and an adatom, a finer k-mesh than the energies' moved an energy of adsorption by up to 0.01 eV (0.6%), a wider cell (where the site was the same) by 0.04 eV (2.1%), and more held layers by 0.06 eV (3.0%), where the percentages are of those energies' mean size. The clean slab has no moment in rev-vdW-DF2, but r²SCAN+rVV10 has a magnetic state that is 3 meV an atom lower, which isn't used.", "method": "Plane-wave PAW DFT in our DFT code. rev-vdW-DF2 made the structures and vibrations, from starts that learned potentials proposed, and r²SCAN+rVV10, optB88-vdW and RPBE are single points on those structures. optB88-vdW is close kin to rev-vdW-DF2, so their agreement shows little, and RPBE has no dispersion, so it binds large fragments too weakly. A star marks what is adsorbed. Each fragment is alone in its cell on a clean face, where a film that grows is crowded and rough. Energies are electronic, with no zero-point energy unless they say so. The slab is Rh100, with its lowest 50 atoms held, in a cell of 1.57 nm² by 27.5 Å, with a dipole correction. Its k-mesh is 2×2 shifted for structures and 3×3 for energies, which are extrapolated from a Gaussian smearing of 0.2 eV. Each energy had a search for lower electronic states. rev-vdW-DF2's also tested for a magnet, and the other methods have spin only where it found one. Wavenumbers are with the slab held still, so by the reduced mass the stretch of a bond to one of its atoms is too low, by up to about half where that atom is much the lighter. Reactants and products are each at their lowest found, and apart, from runs that aren't among those timed here. For a metal complex that any cycle doses, a whole silane, H2, O2, O3 and N2O, that is only among the forms in which it lands from the gas. Atoms count as bonded within 1.22 times the sum of their covalent radii plus 0.1 Å, and hollows of different stacking aren't told apart.", "search": "The learned potential PET-MAD began 18 scans and 40 guesses with the bonds half made, and refined the lowest, which it also tried at 24 other places. Another learned potential climbed from 32 copies of the lowest tops. DFT tried 4 of the lowest paths, and a lower one may exist. Moves between sites and conformers are taken to be faster than the step. One calculator jumped between all these structures, which is the likely cause of any warning on its trajectory's energy.", "known_errors": ["Against 15 barriers of small molecules on Ru, Rh, Ir and NiAl, derived from measurements (three are those of functionals that match molecular beams, one of them RPBE), the mean absolute error was 0.41 eV (46% of the mean size) in rev-vdW-DF2, 0.50 (55%) in r²SCAN+rVV10, 0.35 (39%) in optB88-vdW and 0.16 (18%) in RPBE. On average rev-vdW-DF2 put the 7 from the gas 0.56 eV (77%) too low, the 5 splittings on the surface 0.29 eV (31%) too low and the 3 recombinations 0.28 eV (22%) too high. In rev-vdW-DF2, 29 differences between them of over 0.2 eV (0.87 on average) were 58% off, and 86% had the right sign. So rev-vdW-DF2 missed our pass mark (0.2 eV and 25%, with differences under 50% off and 85% right in sign). RPBE met it. Trends between faces are barely tested. No measured case had a halogen, a precursor or a large ligand, or was on Mo or a silicide.", "In all 26 whole reactions that were checked against tabulated enthalpies (of metal halides, carbonyls and RuO₄), all four methods put the way from the gaseous precursor to the film too far uphill, by a mean 1.6 to 1.9 eV a molecule (47% to 57% of the mean size). Their spread doesn't show this error, and how it's shared among the steps is unknown.", "A random 162 steps were searched again on PET-MAD alone, about three times as hard and from another seed. In rev-vdW-DF2 its top was over 0.1 eV lower (about 14% of a typical barrier) in 24, and that much higher in 11. Only 10 of the lower ones were converged saddles that lead to the products, and those were at most 0.5 eV lower.", "As a test of the program alone, VASP made r²SCAN+rVV10 single points on the same structures for 1099 steps of smaller fragments without spin. Its barriers differed from our DFT code's by a mean 0.004 eV (0.6% of their mean size), and by at most 0.03."], "outcome": "The top is a saddle that was converged on DFT's forces, with a negative curvature along its mode. DFT relaxations from its two sides gave the structures before and after it. Those could stop at 0.05 eV/Å, so either may be a shelf and no true minimum.", "top_above_the_reactants_eV": {"rev-vdW-DF2": 1.32, "r²SCAN+rVV10": 1.32, "optB88-vdW": 1.37, "RPBE": 1.79, "range": "0.47 eV, 32% of their mean size (0.05 eV without RPBE)"}, "reaction_energy_eV": {"rev-vdW-DF2": -1.48, "r²SCAN+rVV10": -1.84, "optB88-vdW": -1.33, "RPBE": 0.04, "range": "1.88 eV, 160% of their mean size (0.51 eV without RPBE)", "signs": "differ, but only by RPBE's"}, "rates": {"about": "By transition-state theory, at kT/h over the highest in free energy of the top and the two sides, with no tunnelling, diffusion or count of equivalent paths. Where two fragments meet, a constant is per site, and is to be multiplied by both coverages. The adsorbate's atoms vibrate harmonically on a rigid slab, with imaginary modes and those under 50 cm⁻¹ raised to that, which understates the entropy of what is loosely bound.", "°C": [200, 300, 400], "forward": {"rev-vdW-DF2_zero_point_change_to_the_top_eV": -0.21, "rev-vdW-DF2_prefactor_over_the_top_at_300_°C_per_s": "2.2e+12", "log10_rate_constant_per_s": {"rev-vdW-DF2": [0.5, 2.6, 4.1], "r²SCAN+rVV10": [0.5, 2.6, 4.1], "optB88-vdW": [0.0, 2.2, 3.7], "RPBE": [-4.5, -1.5, 0.6], "range": [5.0, 4.1, 3.5], "range_without_RPBE": [0.5, 0.4, 0.4]}}, "backward": {"rev-vdW-DF2_zero_point_change_to_the_top_eV": -0.06, "rev-vdW-DF2_prefactor_over_the_top_at_300_°C_per_s": "4.4e+13", "log10_rate_constant_per_s": {"rev-vdW-DF2": [-15.6, -10.5, -6.9], "r²SCAN+rVV10": [-19.4, -13.6, -9.6], "optB88-vdW": [-14.6, -9.6, -6.1], "RPBE": [-4.4, -1.2, 1.0], "range": [15.0, 12.4, 10.6], "range_without_RPBE": [4.8, 4.0, 3.5]}}}, "in_rev-vdW-DF2": {"apart": {"Rh(EtCp)(cod)*": "C to 1 Rh (×2)", "O*": "O to 3 Rh", "Rh(cyclo[CH2CH2CHCHCH2CHCHCH])(EtCp)*": "Rh to 3 Rh; C to 1 Rh (×7)", "OH*": "O to 3 Rh"}, "along_the_path": {"before": {"eV_against_the_top_on_the_structures_mesh": -1.17, "parting_C25–H27_Å": 1.1, "forming_H27–O38_Å": 2.46, "bonded": "C to 1 Rh (×5); O to 3 Rh"}, "top": {"eV_against_the_top_on_the_structures_mesh": 0.0, "parting_C25–H27_Å": 1.5, "forming_H27–O38_Å": 1.13, "bonded": "C to 1 Rh (×5); O to 3 Rh"}, "after": {"eV_against_the_top_on_the_structures_mesh": -0.23, "parting_C25–H27_Å": 2.58, "forming_H27–O38_Å": 1.03, "bonded": "C to 1 Rh (×5); O to 3 Rh"}}, "at_the_top": {"bonds_to_the_slab_Å": {"C9–Rh(s)": [2.27], "C10–Rh(s)": [2.15], "C12–Rh(s)": [2.1], "C14–Rh(s)": [2.19], "C16–Rh(s)": [2.16], "O38–Rh(s)": [2.07, 2.12, 2.12]}, "own_bonds_Å": {"C2–C6": 1.52, "C6–C9": 1.51, "Rh1–C10": 2.28, "C9–C10": 1.45, "Rh1–C12": 2.37, "C10–C12": 1.49, "C12–C14": 1.48, "C9–C16": 1.48, "C14–C16": 1.44, "Rh1–C18": 2.11, "Rh1–C20": 2.13, "C18–C20": 1.42, "C20–C22": 1.53, "C22–C25": 1.52, "Rh1–C28": 2.34, "C25–C28": 1.41, "Rh1–C30": 2.07, "C28–C30": 1.44, "C30–C32": 1.53, "C18–C35": 1.51, "C32–C35": 1.53}, "bader_charge_e": -0.53, "bader_charges_e": {"Rh1": 0.36, "C2": 0.02, "C6": 0.06, "C9": -0.06, "C10": -0.2, "C12": -0.15, "C14": -0.09, "C16": -0.09, "C18": -0.07, "C20": -0.07, "C22": 0.05, "C25": -0.14, "C28": -0.06, "C30": -0.08, "C32": 0.06, "C35": 0.06, "O38": -0.95}, "work_function_eV": {"clean": 5.42, "with_it": 4.09}, "d_band_centre_of_the_bonded_atoms_when_clean_eV": -1.77, "largest_move_of_a_slab_atom_Å": 0.23, "wavenumbers_cm-1": "857i 32 38 57 61 72 79 98 101 126 152 170 175 213 229 239 260 269 292 302 315 332 360 363 408 413 424 453 469 516 544 562 586 598 608 654 676 703 710 749 763 767 784 788 829 830 833 852 884 893 916 928 941 958 972 974 985 1010 1026 1034 1036 1044 1048 1079 1103 1110 1116 1146 1156 1170 1174 1196 1224 1233 1243 1264 1265 1283 1304 1314 1326 1330 1352 1354 1369 1371 1403 1410 1422 1430 1431 1450 1460 1489 2676 2749 2823 2874 2906 2910 2916 2958 2959 2962 2962 2969 2989 2994 2998 3010 3011 3013 3066 3078", "structure_Å": "Rh1 0.00 0.00 3.93; C2 -1.44 -3.92 3.26; H3 -1.93 -4.10 2.28; H4 -1.77 -4.72 3.94; H5 -1.82 -2.96 3.64; C6 0.08 -3.93 3.12; H7 0.53 -3.84 4.13; H8 0.42 -4.91 2.73; C9 0.70 -2.83 2.30; C10 0.21 -1.47 2.20; H11 -0.85 -1.16 2.43; C12 1.36 -0.53 2.06; H13 1.34 0.51 2.52; C14 2.57 -1.37 2.15; H15 3.52 -0.98 2.50; C16 2.17 -2.75 2.22; H17 2.80 -3.54 2.63; C18 0.74 1.32 5.41; H19 1.83 1.27 5.36; C20 0.10 2.08 4.39; H21 0.76 2.53 3.63; C22 -1.28 2.72 4.46; H23 -1.27 3.64 3.86; H24 -1.51 3.03 5.49; C25 -2.32 1.78 3.88; H26 -3.26 2.19 3.48; H27 -1.80 1.65 2.49; C28 -2.29 0.41 4.23; H29 -2.96 -0.24 3.66; C30 -1.53 -0.19 5.31; H31 -1.72 -1.27 5.43; C32 -1.31 0.55 6.63; H33 -1.58 -0.12 7.47; H34 -2.01 1.40 6.70; C35 0.14 1.01 6.77; H36 0.24 1.88 7.45; H37 0.74 0.20 7.21; O38 -1.44 1.65 1.42; Rh(s) -0.06 -2.31 0.23; Rh(s) 1.33 0.06 0.05; Rh(s) 2.69 -2.29 0.16; Rh(s) -1.43 0.05 0.02; Rh(s) -2.77 2.41 0.03; Rh(s) -0.02 2.42 0.05"}}, "notes": ["Rh(EtCp)(cod)* is taken as it lands from the gas, with no full bond from its Rh to the slab. A form with one may be much lower, and may be the one in which it lands on another face.", "Whatever has over nine atoms other than H is in a wider cell than the rest. Each energy is taken against its own cell's clean slab."], "doubts": ["Some of these results are doubtful; see the notes after them."], "notes_on_the_results": {"doubts": ["Rh(cyclo[CH2CH2CHCHCH2CHCHCH])(EtCp)* has a ring that lies on the slab, and holds its Rh by only one carbon, so it's well on the way to splitting."]}, "run_times": ["a search for a fragment's poses with the learned potential PET-MAD (137 atoms): 1,999 s on 16 vCPUs (Intel Xeon).", "a search for a step's saddles with the learned potential PET-MAD (138 atoms): 3,131 s on 16 vCPUs (AMD EPYC).", "rev-vdW-DF2 search for a saddle and its ends in our DFT code, with the learned potential PET-MAD choosing the steps, 2 runs (138 atoms): 1,836 to 3,713 s each on 16 vCPUs (AMD EPYC, Intel Xeon).", "rev-vdW-DF2 relaxation of a slab in our DFT code (100 atoms): 59 s on 16 vCPUs (AMD EPYC).", "rev-vdW-DF2 single point on a slab in our DFT code, with a search for lower electronic states, 3 runs (100 to 138 atoms): 39 to 1,194 s each on 16 vCPUs (AMD EPYC).", "r²SCAN+rVV10 single point on a slab in our DFT code, with a search for lower electronic states, 2 runs (100 to 138 atoms): 298 to 1,010 s each on 16 vCPUs (AMD EPYC, Intel Xeon).", "optB88-vdW single point on a slab in our DFT code, with a search for lower electronic states, 2 runs (100 to 138 atoms): 86 to 389 s each on 16 vCPUs (AMD EPYC, Intel Xeon).", "RPBE single point on a slab in our DFT code, with a search for lower electronic states, 2 runs (100 to 138 atoms): 68 to 300 s each on 16 vCPUs (AMD EPYC, Intel Xeon).", "searches for saddles and their ends with a learned potential, and not DFT (138 atoms): 18 s on one shared H100.", "rev-vdW-DF2 force constants of an adsorbate by finite differences in our DFT code, 7 runs (138 atoms): 1,150 to 2,248 s each on 16 vCPUs (AMD EPYC, Intel Xeon)."]}